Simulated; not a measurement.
{"formula": "BiAlCl6", "space_group": "P2_1/c", "property": "spin–orbit splittings at the band edges", "method": {"name": "r²SCAN with spin–orbit coupling", "program": "dft", "known_error": "In our tests on 11 semiconductors with no atom heavier than tellurium, r²SCAN's split-off energies were typically 5% under the measured ones (in Carrier and Wei, arXiv:cond-mat/0403409), while its gaps are usually too narrow, and its spin splittings have had only one test against measurement (Sakano et al., arXiv:1205.3005)."}, "notes": ["The bands, and so the gap, were made self-consistent with spin–orbit coupling, with no atom moved.", "The crystal has an inversion, which with time reversal keeps every level twofold, so no band's spins are split.", "Coordinates of k are in the reciprocal axes of the conventional cell.", "The remaining notes are on the crystal's structure and ground state.", "Without spin–orbit coupling, the gap in r²SCAN+rVV10 of a compound of Pb, Bi or Po can be far wider than the real one, as it is in PbTe and Bi₂Te₃.", "With spin–orbit coupling a gap in r²SCAN+rVV10 is usually too narrow, so it needn't be nearer the real one than the gap without."], "values": {"r²SCAN_gap_without_the_coupling_eV": 4.28, "r²SCAN_gap_with_the_coupling_eV": 3.48, "valence_top_at": "near k = (0.38, 0, 0.25)", "conduction_bottom_at": "near k = (0, 0.17, 0.25)", "valence_spin_splitting_meV": 0, "valence_spin_splitting_coefficient_α_eV_Å": 0, "conduction_spin_splitting_meV": 0, "conduction_spin_splitting_coefficient_α_eV_Å": 0}, "structure": {"cell": {"a": 7.638, "b": 11.821, "c": 10.083, "beta": 93.3}, "sites": [["Bi", "4e", 0.1896, 0.0375, 0.1518], ["Al", "4e", 0.5014, 0.2296, 0.7769], ["Cl", "4e", 0.0171, 0.571, 0.178], ["Cl", "4e", 0.009, 0.6379, 0.5432], ["Cl", "4e", 0.2539, 0.2109, 0.6665], ["Cl", "4e", 0.2814, 0.6632, 0.8261], ["Cl", "4e", 0.4799, 0.5938, 0.1752], ["Cl", "4e", 0.506, 0.1304, 0.9555]], "relaxed_in": "r²SCAN+rVV10", "starting_structure": "a measured one from the Crystallography Open Database"}, "ground_state": {"method": "r²SCAN+rVV10", "program": "dft", "energy_above_hull_meV_per_atom": 12, "magnetic_order": "none"}, "notes_on_the_results": {"notes": ["Without the coupling, neither edge is a threefold level that lies clear of the other bands, so no split-off energy is given."]}, "run_times": {"this_property": ["r²SCAN single point (32 atoms, 12 k-points): 28 s on 4 vCPUs (AMD EPYC).", "r²SCAN single point (32 atoms, 54 k-points): 21 s on 16 vCPUs (AMD EPYC).", "r²SCAN single point with band energies, 2 runs (32 atoms, 12 k-points): 17 s (bands at 22 k-points) and 31 s (bands at 53 k-points) on 16 vCPUs (AMD EPYC).", "r²SCAN+SOC single point with band energies (32 atoms, 12 k-points, with a search for the band edges over many further k-points): 56 s on 16 vCPUs (AMD EPYC).", "Together these used 35 vCPU-minutes."]}}